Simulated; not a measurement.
{"formula": "CaY4Bi5", "space_group": "Immm", "property": "surface energy and work function", "of": {"face": "(0 1 0)", "termination": "CaY4Bi5, with CaY4Bi5 at 3.16 Å beneath it as cut"}, "method": {"name": "r²SCAN+rVV10 on a slab", "program": "dft", "known_error": "In our r²SCAN tests, work functions were 0.2 eV too low on average and up to 0.7 (37 faces of 16 crystals), and five elements' mean surface energies within 21% of measurement; compounds' are untested."}, "notes": ["The surface stress is rough: in our test on one face of a metal, it went from 0.8 to 1.9 N/m with the mesh and the thickness.", "The cut breaks 8.0 Y–Bi (3.16 Å) and 2.0 Ca–Bi (3.16 Å) bonds per nm², for the two new faces together.", "The slab is bare and stoichiometric. A learned potential (PET-OMat) chose its cut and starting positions, from which r²SCAN+rVV10 relaxed it. A reconstruction may have been missed, and no other thickness was tried.", "The values leave out spin–orbit coupling."], "values": {"surface_energy_J_per_m2": 0.66, "work_function_eV": 4.56, "tensile_surface_stress_averaged_over_directions_N_per_m": 1.1, "outer_atoms_move_out_from_slab_middle_A": {"Ca": 0.09, "Y": {"least": -0.23, "greatest": -0.12}, "Bi": 0.16}}, "structure": {"cell": {"a": 4.466, "b": 6.312, "c": 22.418}, "sites": [["Ca", "2a", 0, 0, 0], ["Y", "4i", 0, 0, 0.2004], ["Y", "4i", 0, 0, 0.4014], ["Bi", "2d", 0.5, 0, 0.5], ["Bi", "4j", 0.5, 0, 0.1033], ["Bi", "4j", 0.5, 0, 0.3005]], "relaxed_in": "r²SCAN+rVV10", "starting_structure": "a calculated one from the Alexandria database", "slab": {"atoms": 40, "thickness_A": 12.6, "surface_cell": {"a": 4.47, "b": 22.42, "gamma": 90.0}}}, "ground_state": {"method": "r²SCAN+rVV10", "program": "dft", "energy_above_hull_meV_per_atom": 25, "magnetic_order": "none"}, "run_times": {"this_property": ["The learned potential PET-OMat, first guess at the structure, which DFT may not use (10 atoms): 6 s on 4 vCPUs (AMD EPYC).", "The learned potential PET-OMat, screening and relaxations of candidate slabs, 3 runs (at most 112 atoms): from 25 s (1 face) to 2.6 min (14 faces) on 16 vCPUs (Intel Xeon), summing to 4.0 min.", "r²SCAN+rVV10 relaxation in a fixed cell, 5 runs (cell with vacuum): from 11 s (10 atoms, 54 k-points, 4 steps) to 2.2 min (60 atoms, 20 k-points, 5 steps) on 16 vCPUs (AMD EPYC), summing to 4.6 min.", "r²SCAN+rVV10 single point, 10 runs: from 11 s (10 atoms, 117 k-points, cell with vacuum) to 3.6 min (60 atoms, 35 k-points, cell with vacuum) on 16 vCPUs, summing to 12 min.", "Together these used 5.4 vCPU-hours.", "These runs were for 5 cuts of its faces together."]}}